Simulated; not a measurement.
{"formula": "Sr2Zn4In3Ge", "space_group": "P-4m2", "property": "orbital make-up of the electronic states", "method": {"name": "r²SCAN, with Löwdin's projections of the states", "program": "our DFT code", "known_error": "In our tests on 61 crystals, our DFT code and VASP agreed within 0.05 eV on a centre and 1 point on a share nine times in ten, but another choice of orbitals often changes a share by 10 to 60% of itself, and typically moves a centre by 0.1 eV, or by 0.3 for an early metal's d and 0.7 for a metal's p."}, "notes": ["Our DFT code projects the states on free atoms' orbitals, made orthogonal by Löwdin's method, and our own script averages over energy, so counts and shares are approximate.", "A shell's centre is the mean energy of the middle 80% of its filled states, over all its element's atoms, and its marks are the means around their 10% and 90% points. Its count includes its share of the bonds, so a formally empty shell has one too.", "In our tests against measurement (in arXiv:1505.05245 and arXiv:2007.11150), r²SCAN put the d states of Zn and Cd 1.6 to 3.2 eV too high.", "Energies are from the Fermi level, and states are counted down to −17 eV. A shell may have gaps between its marks, so its centre is a mean and needn't be a level. Weight in a distant band can pull a mark far out, and the centre too.", "Densities of states are of both spins, and are converged to about 5%, except beside narrow peaks and in dips. Those at the Fermi level are averaged over about 0.1 eV, so beside a steep edge they take in its tail.", "The rest of the states lies in shells that aren't named, such as most elements' outer s, or in no orbital, as between the atoms. Most metals' empty p shells aren't projected on, so their neighbours' counts and shares take in part of that weight.", "The empty d shell of Sr is projected on for the shares, and not for the counts.", "The d shell of Sr is wide enough to take in part of the neighbours' states, so its weight at the Fermi level can be too high.", "These states are calculated without spin–orbit coupling, which would split In 5p."], "values": {"filled_shells": {"Zn 3d": {"electrons_per_atom": 10.0, "centre_eV": -7.48, "lower_mark_eV": -7.8, "upper_mark_eV": -7.2}, "In 5s": {"electrons_per_atom": 1.6, "centre_eV": -5.61, "lower_mark_eV": -8.2, "upper_mark_eV": -2.0}, "In 5p": {"electrons_per_atom": 3.1, "centre_eV": -2.29, "lower_mark_eV": -6.4, "upper_mark_eV": -0.4}, "Ge 4s": {"electrons_per_atom": 1.7, "centre_eV": -8.09, "lower_mark_eV": -10.1, "upper_mark_eV": -3.0}, "Ge 4p": {"electrons_per_atom": 3.4, "centre_eV": -2.76, "lower_mark_eV": -6.6, "upper_mark_eV": -0.6}}, "states_at_the_fermi_level_per_eV_per_atom": 0.37, "mean_states_per_eV_per_atom_in_ranges_from_the_fermi_level": {"−1.5 to 0 eV": 0.45, "−0.3 to 0 eV": 0.37, "0 to 0.3 eV": 0.35, "0 to 1.5 eV": 0.26}, "shares_at_the_fermi_level_percent": {"In 5p": 44, "Sr 4d": 22, "Ge 4p": 13, "In 5s": 5, "Ge 4s": 2, "Zn 3d": 1, "the rest": 13}, "states_at_the_fermi_level_per_eV_per_atom_of_its_element": {"Sr 4d": 0.4, "Zn 3d": 0.012, "In 5s": 0.061, "In 5p": 0.55, "Ge 4s": 0.076, "Ge 4p": 0.47}}, "structure": {"cell": {"a": 4.519, "c": 11.327}, "sites": [["Sr", "2g", 0, 0.5, 0.2533], ["Zn", "1a", 0, 0, 0], ["Zn", "1b", 0.5, 0.5, 0], ["Zn", "2g", 0, 0.5, 0.6324], ["In", "1c", 0.5, 0.5, 0.5], ["In", "2g", 0, 0.5, 0.8666], ["Ge", "1d", 0, 0, 0.5]], "relaxed_in": "r²SCAN", "starting_structure": "a calculated one from the Alexandria database"}, "ground_state": {"method": "r²SCAN", "program": "our DFT code", "energy_above_hull_meV_per_atom": 79, "magnetic_order": "none"}, "notes_on_the_results": {"notes": ["Within 1.5 eV of the Fermi level the density of states, per eV and atom and averaged over about 0.1 eV, is highest (0.55) at −1.05 eV. Within 1.5 eV of the Fermi level it is lowest (0.16) at +0.95 eV."]}, "run_times": {"this_property": ["Our DFT code, r²SCAN single point with density of states, 2 runs (10 atoms, 256 k-points, 1,350-point k-mesh for the density of states): 42 to 47 s each on 16 vCPUs (AMD EPYC).", "Of these, the runs added for the analysis of the shells (methods run: r²SCAN) used 11 vCPU-minutes.", "Of these, the runs added for the analysis of the Fermi level (methods run: r²SCAN) used 13 vCPU-minutes.", "A calculation may also rest on runs that weren't added for it."]}}